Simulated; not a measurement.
{"material": "amorphous SiO₂/largely crystalline HfO₂ with an oxide layer of 50% Dy and 50% V", "family": "dipole layers between amorphous silica and largely crystalline hafnia", "design": {"dopant": "Dy", "codopant": "V", "share": 50}, "added_cations_1e14_per_cm2": {"Dy": 3.63, "V": 3.63}, "method": "Learned potentials made this structure. NEP89 quenched the two films, and PET-MAD relaxed them, and then, with every mass set to 25 u, melted the middle of the stack at 5000 K, held it at 3200 K for 4.5 ps, cooled it to 1400 K in 9 ps and then to 100 K, and relaxed it. r²SCAN in our DFT code at 500 eV (PAW, Γ point, dipole correction) then relaxed it for up to 12 steps, towards 0.12 eV/Å. Atoms tagged 0 stayed where the potentials put them, and those tagged 2 moved as one body. The undoped stacks' and crystalline oxides' values were calculated beforehand in our DFT code, with the same PAW files. A threshold shift is the vacuum step of a blank, which is the same stack with a layer of HfO₂, less this stack's. The learned potential is poor for open 4f shells, so it melted Y in place of Dy, and only the DFT relaxation tells the two apart. There Dy is trivalent, with its 4f electrons held in the core, so their levels are left out of the gap.", "check_against_measurements": "This method missed its check: for six elements, differences between mean shifts were 0.32 V off, where 0.25 was allowed and predicting no change gives 0.44. That supports a large change's direction, and not its size. The other quantities are unchecked. Measured with Dy alone, in other stacks: about −0.25 V from a 1 nm cap, of which an unknown share reached the interface (Van Elshocht et al., Journal of Vacuum Science and Technology B 27, 209, 2009). No measured shift was compared for V.", "limits": "There is no silicon channel, gate metal or fixed charge, and the layer was put at the interface by hand. The potentials have no explicit long-range electrostatics. PET-MAD's energies favour large dipoles more than r²SCAN's do, so it probably exaggerates differences between layers. The slab's free faces can set its gap. The melt's height is fixed by an assumed volume for each oxide, which the added thickness mostly repeats.", "note": "This is one small glass. Its step scatters from glass to glass by 0.6 to 1.2 V, depending on the layer, so only the mean of many is a prediction. A state's shares are as our DFT code divides it among the atoms, and another division would give other shares.", "caution": "Some of these results are doubtful; see the notes after them.", "zero_of_the_shifts": "The blank only adds HfO₂ to HfO₂, which should shift nothing, yet its vacuum step lies 0.26 ± 0.05 V from that of the stack with no layer, for an unknown cause. So the zero of these shifts is unsure by about that much, and those from the blank were mostly more negative than the measured ones.", "threshold_shift_of_all_cells_V": {"mean": -0.297, "standard_error": 0.083, "cells": 126, "mean_from_the_stack_with_no_layer": -0.037}, "r2SCAN": {"vacuum_step_hafnia_less_silica_eV": -2.056, "slab_gap_eV": 2.213, "highest_filled_state_shares": {"O": 0.96, "Si": 0.0, "Hf": 0.04, "Dy": 0.0, "V": 0.0}, "lowest_empty_state_shares": {"O": 0.23, "Si": 0.0, "Hf": 0.03, "Dy": 0.0, "V": 0.73}, "threshold_shift_V": 0.112, "largest_force_left_eV_per_angstrom": 0.094, "dopants": {"Dy": {"effective_coordination_number": 5.85, "oxygen_bond_angstrom": 2.301, "share_of_its_oxygens_on_Si": 0.25, "share_of_its_oxygens_on_Hf": 0.58}, "V": {"effective_coordination_number": 3.7, "oxygen_bond_angstrom": 1.718, "share_of_its_oxygens_on_Si": 0.12, "share_of_its_oxygens_on_Hf": 0.5}}, "Si_O_Si_bridges": 43, "oxygens_on_one_Si": 10, "O_O_bonds": 0}, "structure_from_the_learned_potentials": {"cell_angstrom": [10.5, 10.5, 30.0], "elements": "O O O O O Si Si O Si Si Si Si O O O O O O Si O O O Si O Si Si O Si Si O O O O O O Si O O O O Si O O O O Si Si Si O O O Si Si Si O O O O O O O Si O O O Si O O Si Si O O Hf Hf O Hf Hf O Hf O O O O O Hf O O O O Hf O O Hf Hf Hf Hf Hf O Hf O O Hf Hf O O O O O O O O Hf O O Hf O Hf O O O O O Hf O O Hf O O O O O Hf O O O O Hf O Hf O O O Hf O O O O Dy V O O O O O O V V Dy O O V O O O O Dy O Dy", "tags": "111000101010110100111100010011000101110011101011010100111101110001110000212121122211121111122121111122212111222222222221211111122122211121121222111111111111111111111111", "positions_angstrom": [[7.456, 0.408, 10.281], [1.135, 7.966, 9.64], [9.909, 8.43, 12.781], [3.056, 2.138, 5.466], [9.836, 2.84, 7.759], [6.588, 8.017, 8.716], [9.449, 6.892, 12.434], [6.633, 6.939, 7.512], [2.712, 8.259, 9.46], [5.746, 5.693, 7.024], [5.967, 3.33, 11.491], [9.728, 3.36, 6.205], [9.57, 9.504, 10.488], [10.289, 2.655, 12.425], [7.892, 8.933, 8.561], [3.958, 9.86, 14.828], [4.562, 0.267, 6.634], [6.863, 2.815, 7.699], [6.47, 6.366, 11.48], [2.854, 1.666, 13.784], [2.347, 3.014, 16.821], [6.58, 7.276, 10.142], [1.737, 2.535, 6.3], [1.404, 1.349, 7.376], [3.181, 6.99, 6.879], [0.844, 6.426, 10.095], [0.522, 5.616, 8.708], [4.098, 9.515, 7.5], [9.931, 9.845, 12.016], [2.013, 5.915, 15.544], [2.936, 9.624, 8.652], [5.341, 8.984, 8.389], [10.031, 4.957, 6.33], [0.768, 0.247, 12.056], [1.696, 6.51, 6.478], [0.774, 1.816, 11.48], [3.449, 8.288, 10.887], [1.885, 0.674, 16.055], [3.284, 7.019, 8.514], [5.412, 4.876, 8.385], [3.174, 0.756, 15.067], [0.398, 1.733, 9.897], [6.645, 4.768, 11.289], [1.871, 3.975, 7.068], [7.627, 1.482, 15.452], [6.883, 3.196, 6.104], [3.34, 6.959, 11.843], [3.087, 2.921, 12.767], [3.531, 8.483, 6.377], [2.446, 4.286, 13.368], [0.426, 2.668, 5.344], [1.106, 1.908, 16.882], [5.512, 3.273, 8.499], [0.095, 1.511, 8.332], [2.188, 6.034, 11.004], [7.187, 2.378, 12.048], [4.907, 6.46, 11.93], [9.99, 6.394, 10.979], [6.562, 4.777, 5.975], [6.174, 0.172, 12.823], [8.732, 0.315, 12.626], [8.592, 10.106, 9.371], [9.449, 0.382, 8.234], [4.343, 6.039, 6.299], [8.344, 2.953, 5.497], [7.344, 0.756, 11.87], [5.508, 2.793, 10.03], [7.272, 4.184, 14.352], [0.892, 5.282, 7.17], [4.426, 1.811, 6.257], [4.299, 2.592, 7.68], [5.72, 2.302, 5.409], [7.382, 1.79, 24.226], [2.117, 5.435, 19.345], [2.13, 0.646, 24.645], [7.462, 8.202, 20.417], [3.882, 1.796, 24.226], [5.723, 9.508, 20.942], [7.342, 8.099, 16.957], [2.126, 5.9, 24.653], [0.379, 3.05, 22.647], [9.13, 8.34, 24.595], [6.66, 9.26, 15.534], [0.546, 6.791, 18.472], [2.316, 0.206, 19.363], [5.634, 0.646, 24.649], [10.036, 1.94, 16.406], [1.982, 6.918, 20.728], [2.146, 9.445, 20.982], [5.649, 0.214, 19.201], [10.278, 6.009, 13.525], [0.377, 5.575, 22.839], [3.877, 7.05, 24.223], [0.274, 8.151, 20.578], [9.13, 9.707, 23.116], [6.059, 0.384, 14.79], [7.229, 3.163, 20.505], [4.509, 1.576, 15.697], [5.545, 5.944, 18.592], [9.203, 6.922, 20.524], [9.127, 5.898, 24.656], [0.379, 1.793, 24.226], [5.631, 9.711, 23.12], [9.464, 8.424, 16.829], [5.629, 5.902, 24.652], [6.989, 4.506, 19.096], [4.673, 3.182, 12.47], [3.964, 9.503, 19.039], [7.382, 0.325, 22.828], [5.629, 3.088, 24.6], [9.13, 3.084, 24.608], [2.129, 9.714, 23.117], [2.126, 8.341, 24.589], [0.378, 8.301, 22.636], [7.38, 7.047, 24.225], [0.378, 0.328, 22.83], [9.129, 4.457, 23.134], [7.389, 3.048, 22.647], [5.626, 8.342, 24.595], [5.521, 4.157, 21.099], [3.88, 8.302, 22.637], [2.253, 4.196, 20.95], [4.316, 2.917, 17.257], [1.806, 8.364, 16.46], [2.302, 1.594, 20.764], [3.863, 8.02, 20.492], [5.773, 1.693, 20.536], [7.384, 8.297, 22.639], [3.878, 5.574, 22.84], [5.448, 7.312, 17.101], [3.883, 0.328, 22.833], [5.629, 4.462, 23.131], [2.131, 3.087, 24.6], [6.355, 1.725, 17.746], [0.508, 4.291, 18.913], [0.734, 9.342, 18.858], [0.378, 7.049, 24.222], [5.403, 6.19, 14.589], [3.941, 2.884, 20.574], [9.128, 0.641, 24.646], [9.138, 9.428, 20.974], [7.381, 5.574, 22.839], [2.126, 4.46, 23.129], [3.881, 3.05, 22.643], [8.595, 2.125, 19.019], [7.135, 9.45, 18.677], [9.048, 4.05, 20.922], [9.057, 5.344, 18.946], [6.523, 5.274, 15.385], [3.919, 4.188, 18.912], [7.755, 6.313, 16.014], [7.495, 6.95, 18.683], [2.287, 2.434, 11.456], [2.839, 7.246, 13.325], [3.631, 6.724, 18.874], [8.131, 2.15, 17.283], [1.2, 5.168, 14.302], [3.675, 7.569, 15.267], [0.32, 3.968, 15.011], [5.451, 4.527, 16.739], [0.52, 8.236, 17.472], [3.925, 1.517, 18.745], [8.192, 3.717, 16.952], [5.649, 7.012, 20.406], [7.793, 6.796, 12.397], [9.09, 2.798, 14.205], [1.009, 1.476, 18.463], [0.338, 2.724, 20.349]]}, "structure_after_r2SCAN": {"cell_angstrom": [10.5, 10.5, 30.0], "elements": "O O O O O Si Si O Si Si Si Si O O O O O O Si O O O Si O Si Si O Si Si O O O O O O Si O O O O Si O O O O Si Si Si O O O Si Si Si O O O O O O O Si O O O Si O O Si Si O O Hf Hf O Hf Hf O Hf O O O O O Hf O O O O Hf O O Hf Hf Hf Hf Hf O Hf O O Hf Hf O O O O O O O O Hf O O Hf O Hf O O O O O Hf O O Hf O O O O O Hf O O O O Hf O Hf O O O Hf O O O O Dy V O O O O O O V V Dy O O V O O O O Dy O Dy", "tags": "111000101010110100111100010011000101110011101011010100111101110001110000212121122211121111122121111122212111222222222221211111122122211121121222111111111111111111111111", "positions_angstrom": [[7.484, 0.421, 10.221], [1.136, 7.959, 9.657], [9.89, 8.42, 12.784], [3.056, 2.138, 5.466], [9.836, 2.84, 7.759], [6.588, 8.017, 8.716], [9.45, 6.875, 12.426], [6.633, 6.939, 7.512], [2.709, 8.257, 9.459], [5.746, 5.693, 7.024], [5.969, 3.305, 11.481], [9.728, 3.36, 6.205], [9.568, 9.484, 10.483], [10.316, 2.624, 12.415], [7.892, 8.933, 8.561], [3.93, 9.575, 14.594], [4.562, 0.267, 6.634], [6.863, 2.815, 7.699], [6.492, 6.328, 11.45], [2.943, 1.474, 13.598], [2.277, 2.693, 16.581], [6.615, 7.263, 10.134], [1.737, 2.535, 6.3], [1.404, 1.349, 7.376], [3.181, 6.99, 6.879], [0.846, 6.412, 10.087], [0.522, 5.616, 8.708], [4.098, 9.515, 7.5], [9.935, 9.826, 12.005], [1.944, 5.741, 15.537], [2.936, 9.624, 8.652], [5.341, 8.984, 8.389], [10.031, 4.957, 6.33], [0.778, 0.22, 12.045], [1.696, 6.51, 6.478], [0.783, 1.79, 11.456], [3.429, 8.258, 10.897], [1.843, 0.37, 15.764], [3.284, 7.019, 8.514], [5.412, 4.876, 8.385], [3.159, 0.479, 14.832], [0.368, 1.709, 9.896], [6.688, 4.726, 11.284], [1.871, 3.975, 7.068], [7.541, 1.098, 15.36], [6.883, 3.196, 6.104], [3.347, 6.884, 11.788], [3.093, 2.832, 12.704], [3.531, 8.483, 6.377], [2.373, 4.09, 13.428], [0.426, 2.668, 5.344], [1.05, 1.573, 16.615], [5.512, 3.273, 8.499], [0.095, 1.511, 8.332], [2.197, 5.972, 10.952], [7.138, 2.298, 12.046], [4.917, 6.411, 11.847], [9.995, 6.39, 10.974], [6.562, 4.777, 5.975], [6.171, -0.027, 12.647], [8.73, 0.318, 12.601], [8.612, 10.094, 9.35], [9.449, 0.382, 8.234], [4.343, 6.039, 6.299], [8.344, 2.953, 5.497], [7.337, 0.702, 11.801], [5.508, 2.777, 10.023], [7.177, 3.858, 14.22], [0.892, 5.282, 7.17], [4.426, 1.811, 6.257], [4.299, 2.592, 7.68], [5.72, 2.302, 5.409], [7.257, 1.317, 23.97], [2.012, 5.02, 19.097], [2.004, 0.173, 24.389], [7.354, 7.784, 20.182], [3.756, 1.324, 23.969], [5.594, 9.079, 20.692], [7.278, 7.735, 16.749], [2.001, 5.427, 24.397], [0.254, 2.577, 22.391], [9.004, 7.867, 24.338], [6.541, 8.852, 15.307], [0.432, 6.454, 18.271], [2.187, -0.206, 19.114], [5.509, 0.173, 24.392], [10.007, 1.633, 16.106], [1.871, 6.462, 20.502], [2.027, 8.991, 20.716], [5.521, -0.204, 18.988], [10.296, 5.999, 13.505], [0.252, 5.102, 22.582], [3.752, 6.577, 23.967], [0.156, 7.694, 20.324], [9.005, 9.235, 22.86], [5.994, 0.01, 14.602], [7.121, 2.732, 20.244], [4.497, 1.228, 15.54], [5.444, 5.557, 18.38], [9.081, 6.48, 20.297], [9.002, 5.425, 24.4], [0.254, 1.32, 23.97], [5.506, 9.238, 22.864], [9.382, 8.094, 16.572], [5.504, 5.429, 24.396], [6.888, 4.109, 18.87], [4.657, 3.197, 12.439], [3.84, 9.1, 18.79], [7.257, -0.148, 22.572], [5.504, 2.615, 24.344], [9.005, 2.612, 24.352], [2.003, 9.241, 22.861], [2.001, 7.868, 24.333], [0.253, 7.828, 22.38], [7.255, 6.574, 23.969], [0.253, -0.145, 22.574], [9.004, 3.984, 22.877], [7.264, 2.575, 22.391], [5.5, 7.869, 24.339], [5.402, 3.711, 20.842], [3.755, 7.829, 22.381], [2.12, 3.743, 20.684], [4.225, 2.566, 17.062], [1.764, 8.177, 16.364], [2.17, 1.146, 20.526], [3.726, 7.598, 20.236], [5.657, 1.256, 20.326], [7.259, 7.824, 22.382], [3.753, 5.101, 22.584], [5.374, 6.946, 16.904], [3.758, -0.145, 22.576], [5.504, 3.989, 22.874], [2.006, 2.614, 24.344], [6.252, 1.413, 17.616], [0.397, 3.904, 18.654], [0.531, 8.996, 18.659], [0.252, 6.576, 23.966], [5.341, 5.887, 14.41], [3.816, 2.449, 20.333], [9.003, 0.168, 24.39], [9.015, 8.982, 20.725], [7.256, 5.101, 22.583], [2.001, 3.988, 22.873], [3.756, 2.577, 22.387], [8.547, 1.694, 18.814], [7.026, 9.073, 18.442], [8.93, 3.623, 20.669], [8.939, 4.943, 18.681], [6.426, 4.957, 15.232], [3.819, 3.803, 18.705], [7.708, 5.932, 15.879], [7.389, 6.57, 18.466], [2.29, 2.414, 11.376], [2.836, 7.064, 13.28], [3.512, 6.331, 18.613], [7.995, 1.767, 17.097], [1.104, 5.016, 14.288], [3.651, 7.31, 15.208], [0.109, 3.914, 14.997], [5.354, 4.177, 16.547], [0.419, 7.905, 17.264], [3.811, 1.127, 18.519], [8.123, 3.334, 16.763], [5.522, 6.601, 20.175], [7.796, 6.763, 12.399], [9.035, 2.543, 14.139], [0.939, 1.102, 18.181], [0.213, 2.316, 20.075]]}, "notes_on_the_results": {"known_limit": "Where our DFT code holds a lanthanide's 4f shell in the core, it uses pslibrary's PAW files with an added f projector. That projector was set by agreement with VASP, so a repeat in VASP isn't wholly independent. "}, "run_times": ["melt and quench of 2 cells with the learned potential PET-MAD, 64 runs (168 atoms): 2,543 to 5,725 s each on 4 vCPUs (AMD EPYC, Intel Xeon).", "r²SCAN relaxation in our DFT code, 128 runs (168 atoms): 115 to 1,198 s each on 16 vCPUs (AMD EPYC, Intel Xeon).", "HSE06 single point in our DFT code, 4 runs (168 atoms): 693 to 1,513 s each on 16 vCPUs (AMD EPYC, Intel Xeon)."]}